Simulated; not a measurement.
{"material": "amorphous Ge₂₂Se₆₃S₁₅", "family": "selector and phase-change alloys", "design": {"base": "Se", "second": "Ge", "second_percent": 22, "third": "S", "third_percent": 15, "fourth": null, "fourth_percent": 0}, "nominal_atomic_percent": {"Ge": 22.0, "S": 15.0, "Se": 63.0}, "method": "One cell of this glass, which learned potentials quenched from the melt and DFT then relaxed. One cell's values scatter about the glass's. The melts were cooled under a load, which was chosen to bring six trial glasses near their measured densities. So fast a quench leaves more disorder than a real glass has, and the composition may really crystallise or unmix. VASP then calculated the cells in r²SCAN+rVV10 at one k-point, without spin. A cell counts as relaxed if no force is over 0.15 eV/Å. A learned potential proposes how the ions follow a strain or a field, and directions in which it slides are pinned. That can leave one cell's modulus a fifth too high. The moduli are Voigt's averages, an upper bound. Neighbours are counted within 0.4 Å of the sum of their covalent radii but not across four-membered rings, and their means are over the atoms. The mean bond length averages each kind of bond's median. The formation energy is from the elements' crystals and molecules, whose runs had their own cutoff and k-meshes, with no correction. The electrons' responses are plain r²SCAN's. The spectrum is of independent electrons on a finer mesh, with the empty bands raised by HSE06's shift. Tauc's line is fitted where α is 100,000 to 400,000 per cm. The index is at 1550 nm, from that spectrum alone. The index leaves out the defects' absorption, below the Tauc gap or under 0.25 eV in r²SCAN. A nearly gapless cell's index can be a fifth from the others'.", "check_against_measurements": {"summary": "Against measurements on chalcogenide films and glasses, this method's mean error, and its root-mean-square error in a change, were: density 3% low and 4% (32 cases, and 1 with no value); Young's modulus 14% low and 20% (32 cases); index 7% high and 11% (18 cases); dielectric constant κ 4% high and 24% (8 cases, and 2 with no value); Tauc gap 22% low and 29% (27 cases). Over amorphous materials of all sorts, they were 1% high and 2% for 50 bond lengths, and 1% high and 13% for 53 coordination numbers. Between like materials the Tauc gap did no better than predicting no change. There were too few cases to judge dielectric constant κ. No formation energy or thermal conductivity was compared.", "properties": {"density": {"bar": "met", "least_change_taken_as_resolved": "10%"}, "Young's modulus": {"bar": "missed, with an error in a change of 20%, against a bar of 13% and 44% for predicting no change", "least_change_taken_as_resolved": "22%"}, "refractive index": {"bar": "missed, with an error in a change of 11%, against a bar of 3.5% and 22% for predicting no change", "least_change_taken_as_resolved": "13%"}, "mean bond length": {"bar": "missed, with an error in a change of 2.7% among films, against a bar of 2% and 22% for predicting no change", "least_change_taken_as_resolved": "4%"}, "mean coordination number": {"bar": "missed, with an error in a change of 13% (15% among films), against a bar of 10% and 69% for predicting no change", "least_change_taken_as_resolved": "17%"}}, "failed": {"Tauc gap, between like materials": "an error in a change of 29%, against a bar of 9% and 24% for predicting no change"}}, "atoms_in_the_cell": {"Ge": 22, "S": 15, "Se": 63}, "density_g_per_cm3": 3.711, "youngs_modulus_gpa": 11.103, "mean_coordination": 2.44, "mean_bond_length_angstrom": 2.337, "formation_energy_ev_per_atom": -0.138, "static_dielectric_constant": 6.605, "refractive_index": 2.3, "tauc_gap_ev": 1.83, "bulk_modulus_gpa": 9.575, "shear_modulus_gpa": 4.248, "electronic_dielectric_constant": 5.271, "hse06_gap_between_levels_at_gamma_ev": 2.081, "failures": [], "structure_from_the_learned_potential": {"cubic_cell_side_angstrom": 14.614, "positions_angstrom": {"Ge": [[4.534, 6.031, 4.917], [0.064, 6.64, 9.963], [5.043, 11.796, 4.234], [10.136, 9.811, 12.521], [1.313, 1.548, 7.189], [1.161, 0.291, 1.887], [9.335, 2.956, 11.61], [2.007, 4.92, 7.313], [10.638, 9.157, 1.343], [4.325, 9.201, 6.186], [13.111, 9.823, 10.214], [9.767, 2.962, 5.293], [6.999, 14.307, 2.237], [2.326, 4.994, 12.294], [11.594, 1.141, 11.134], [9.451, 14.275, 5.173], [4.401, 1.776, 1.491], [12.657, 7.747, 7.423], [7.534, 5.272, 3.621], [9.372, 6.323, 12.178], [1.524, 3.542, 0.675], [10.135, 6.367, 5.587]], "S": [[8.414, 1.388, 6.12], [10.522, 8.104, 6.906], [0.686, 5.605, 0.404], [0.259, 3.526, 7.42], [8.433, 7.176, 4.414], [2.88, 11.177, 3.895], [0.387, 4.833, 11.197], [4.848, 7.158, 6.846], [6.033, 4.394, 5.035], [13.557, 9.699, 8.008], [2.273, 6.454, 14.007], [3.03, 0.195, 0.64], [9.835, 0.957, 12.51], [9.523, 4.582, 6.796], [12.686, 6.221, 9.049]], "Se": [[6.595, 14.09, 10.943], [14.399, 2.187, 1.499], [11.461, 3.465, 10.705], [5.03, 13.608, 5.819], [8.595, 12.571, 8.278], [2.297, 5.274, 4.985], [4.902, 13.648, 12.444], [10.02, 6.831, 1.233], [7.927, 2.677, 9.69], [2.348, 2.819, 13.196], [2.67, 9.035, 4.459], [8.327, 8.312, 12.922], [3.835, 3.773, 8.326], [13.815, 6.982, 5.499], [0.008, 8.471, 11.453], [7.217, 6.592, 8.996], [5.689, 1.229, 3.429], [9.195, 3.688, 3.096], [11.869, 5.916, 0.214], [11.71, 6.522, 12.539], [12.084, 11.547, 3.737], [10.778, 9.393, 10.278], [9.286, 12.281, 0.279], [14.342, 11.928, 3.348], [12.109, 5.75, 4.364], [1.736, 7.04, 8.344], [5.21, 12.325, 7.784], [9.293, 14.268, 2.819], [7.147, 0.252, 14.537], [6.043, 1.806, 10.67], [0.412, 11.604, 12.691], [2.343, 11.252, 11.42], [2.263, 0.073, 3.965], [3.654, 1.913, 6.909], [11.781, 14.515, 5.478], [11.365, 0.353, 8.912], [11.97, 9.229, 3.291], [8.924, 11.859, 12.604], [10.768, 12.717, 9.161], [6.943, 8.889, 9.273], [14.482, 13.003, 1.252], [4.803, 7.269, 2.88], [0.23, 1.713, 10.53], [9.355, 6.122, 9.807], [3.487, 10.746, 7.831], [13.67, 0.623, 12.194], [3.047, 13.42, 10.986], [6.252, 9.992, 5.115], [0.595, 0.044, 8.867], [13.438, 12.034, 11.019], [4.943, 8.922, 10.611], [8.855, 12.149, 5.975], [12.005, 2.213, 4.962], [4.344, 5.313, 11.086], [0.517, 0.054, 5.524], [5.241, 7.236, 12.15], [8.429, 4.424, 13.245], [8.592, 10.422, 1.516], [5.794, 12.27, 2.063], [6.344, 5.871, 1.693], [3.313, 3.713, 2.192], [6.0, 2.319, 14.467], [11.916, 9.848, 14.082]]}}, "structure_relaxed_by_dft": {"cubic_cell_side_angstrom": 14.669, "positions_angstrom": {"Ge": [[4.568, 5.999, 4.949], [0.074, 6.686, 9.983], [5.1, 11.806, 4.311], [10.182, 9.838, 12.589], [1.282, 1.601, 7.185], [1.201, 0.313, 1.879], [9.33, 3.011, 11.595], [2.023, 4.966, 7.331], [10.703, 9.198, 1.357], [4.357, 9.173, 6.269], [13.156, 9.871, 10.257], [9.788, 2.957, 5.402], [7.025, 14.329, 2.271], [2.398, 5.02, 12.277], [11.565, 1.146, 11.153], [9.468, 14.33, 5.219], [4.436, 1.755, 1.481], [12.678, 7.775, 7.482], [7.579, 5.259, 3.683], [9.433, 6.332, 12.226], [1.582, 3.552, 0.612], [10.144, 6.375, 5.656]], "S": [[8.406, 1.378, 6.167], [10.527, 8.102, 6.988], [0.766, 5.632, 0.33], [0.249, 3.595, 7.455], [8.442, 7.185, 4.467], [2.94, 11.159, 3.965], [0.428, 4.868, 11.207], [4.883, 7.107, 6.894], [6.072, 4.364, 5.095], [13.57, 9.746, 8.034], [2.374, 6.459, 14.017], [3.065, 0.18, 0.618], [9.753, 0.979, 12.471], [9.493, 4.601, 6.876], [12.739, 6.234, 9.098]], "Se": [[6.623, 14.128, 10.983], [14.487, 2.193, 1.405], [11.502, 3.478, 10.729], [4.96, 13.621, 5.897], [8.632, 12.664, 8.353], [2.303, 5.33, 4.997], [4.845, 13.813, 12.421], [10.122, 6.867, 1.269], [7.879, 2.772, 9.69], [2.413, 2.829, 13.183], [2.724, 9.023, 4.522], [8.39, 8.315, 12.983], [3.855, 3.799, 8.32], [13.805, 7.04, 5.532], [0.074, 8.55, 11.443], [7.269, 6.586, 9.025], [5.694, 1.196, 3.443], [9.294, 3.707, 3.194], [11.94, 5.934, 0.18], [11.775, 6.573, 12.582], [12.166, 11.633, 3.718], [10.832, 9.402, 10.343], [9.294, 12.291, 0.291], [14.432, 12.011, 3.361], [12.126, 5.716, 4.478], [1.75, 7.093, 8.372], [5.206, 12.312, 7.83], [9.322, 14.318, 2.868], [7.139, 0.157, 14.604], [6.055, 1.802, 10.7], [0.471, 11.71, 12.582], [2.298, 11.494, 11.147], [2.269, 0.064, 3.976], [3.621, 1.94, 6.89], [11.798, 14.549, 5.55], [11.419, 0.356, 8.928], [12.024, 9.313, 3.318], [8.847, 11.818, 12.698], [10.816, 12.761, 9.184], [6.955, 8.879, 9.288], [14.616, 13.057, 1.239], [4.893, 7.254, 2.934], [0.125, 1.741, 10.516], [9.421, 6.176, 9.853], [3.481, 10.738, 7.87], [13.658, 0.611, 12.189], [3.01, 13.707, 10.924], [6.297, 10.015, 5.24], [0.529, 0.078, 8.839], [13.394, 12.1, 11.064], [4.981, 8.945, 10.695], [8.866, 12.215, 6.049], [12.037, 2.218, 5.151], [4.41, 5.347, 11.054], [0.509, 0.077, 5.524], [5.282, 7.242, 12.206], [8.454, 4.458, 13.287], [8.645, 10.425, 1.554], [5.824, 12.286, 2.121], [6.391, 5.805, 1.737], [3.337, 3.692, 2.185], [6.087, 2.272, 14.558], [11.969, 9.937, 14.156]]}}, "run_times": ["melt and quench on a learned NEP in LAMMPS, and an anneal on PET-MAD-S 1.6, 6 runs (100 atoms): 1,130 to 1,175 s each on 4 vCPUs (AMD EPYC).", "r²SCAN+rVV10 relaxation in VASP, 6 runs (100 atoms): 363 to 591 s each on 16 vCPUs (AMD EPYC, Intel Xeon).", "r²SCAN response to a field in VASP, 4 runs (100 atoms): 977 to 5,032 s each on 16 vCPUs (AMD EPYC, Intel Xeon).", "r²SCAN+rVV10 force constants in VASP, 4 runs (100 atoms): 778 to 1,105 s each on 16 vCPUs (AMD EPYC).", "r²SCAN+rVV10 elastic constants in VASP, 6 runs (100 atoms): 932 to 3,143 s each on 16 vCPUs (AMD EPYC, Intel Xeon).", "HSE06 levels in VASP, 4 runs (100 atoms): 205 to 420 s each on 16 vCPUs (AMD EPYC, Intel Xeon).", "r²SCAN optical spectrum in VASP, 4 runs (100 atoms): 517 to 1,220 s each on 16 vCPUs (AMD EPYC)."]}